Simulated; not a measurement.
{"title": "Mn dissolved in IrAl", "series": ["Guests in IrAl, on the Al site", "Guests in IrAl, on the Ir site", "Mn in intermetallic compounds, on a host atom's site"], "method": "Plane-wave PAW DFT in our DFT code, in a neutral periodic cell of the ideal crystal, of fixed size, at 0 K, with no zero-point energy or spin–orbit coupling. The learned potential PET-OMat-S 1.0 proposed starting structures, and gives none of the values. r²SCAN relaxed them with quicker settings: a 2×2×2 k-mesh, a smearing of 0.2 eV, coarser grids, larger cores for a host's late metals, and plane waves that fade out around 390 eV. r²SCAN's energies are single points at those structures, on a 5×5×5 mesh (interpolated from a coarser one) with that cutoff at 570 eV and a search for lower electronic and magnetic states, and are extrapolated from a smearing of 0.1 eV to none. PBEsol, RPBE and optB86b-vdW gave single points on the coarse mesh, with spin only where r²SCAN has moments and with those structures stretched to each one's own lattice, and take r²SCAN's correction for the mesh.", "definitions": "A solution energy is that of putting one guest atom in the crystal, and is positive where that costs energy. The guest comes from face-centred cubic Mn (not the measured α phase), begun antiferromagnetic, whose atoms' moments, in μB, are 3.7 in r²SCAN, 0.8 in PBEsol, 2.1 in RPBE and 1.3 in optB86b-vdW. A removed host atom joins its own pure element (face-centred cubic Ir; face-centred cubic Al), so energies for different sites aren't for one equilibrium. A relaxation volume is by how much the defect would swell a free crystal, from the cell's pressure. The strain energy is roughly what that swelling would take off the solution energy, and hasn't been taken off.", "known_errors": "These solution energies haven't been checked against measurements. In tests, a final mesh 1.6 times as dense moved 9 solution energies by 0.03 eV on average (0.9% of their size, and 0.06 eV at most). Cells of twice the size moved 15 solution energies by 0.05 eV on average (1.4% of their size, and 0.19 eV at most). VASP in our DFT code's place moved 9 solution energies by 0.01 eV on average (0.3% of their size, and 0.03 eV at most).", "doubts": ["Some of these results are doubtful; see the notes after them."], "host": {"name": "IrAl", "structure": "CsCl type", "space_group": "Pm-3m (221)", "r²SCAN lattice constants, Å": [2.994, 2.994, 2.994], "r²SCAN bulk modulus, GPa": 250, "supercell": "108 sites, at least 12.7 Å from their images", "formation energy, eV per atom": {"r²SCAN": -1.04, "PBEsol": -0.93, "RPBE": -0.92, "optB86b-vdW": -0.93}, "r²SCAN mean Bader charges, e": {"Ir": -2.33, "Al": 2.33}}, "sites": {"on the Ir site": {"solution energy, eV": {"against pure Ir": {"r²SCAN": 0.91, "PBEsol": 0.61, "RPBE": 0.67, "optB86b-vdW": 0.56}}, "agreement": "r²SCAN, PBEsol, RPBE and optB86b-vdW put it from 0.56 to 0.91 eV, a spread of 38% of r²SCAN's value.", "in r²SCAN": {"guest's nearest atoms' distances, Å": {"Al": [2.51, 2.51, 2.51, 2.52, 2.52, 2.52, 2.52, 2.52], "Ir": [3.01, 3.01, 3.01, 3.01, 3.01, 3.01]}, "guest's Bader charge, e": -1.15, "guest's Bader volume, Å³": 16.0, "guest's moment, μB": 0.0, "relaxation volume, Å³": -3.9, "those distances in the perfect crystal, Å": {"Al": [2.59, 2.59, 2.59, 2.59, 2.59, 2.59, 2.59, 2.59], "Ir": [2.99, 2.99, 2.99, 2.99, 2.99, 2.99]}, "guest's distance from the site, Å": 0.0, "largest move of a host atom, Å": 0.08, "strain energy of the fixed cell, eV": 0.01, "atoms around the guest (x y z from it, Å)": "Al -1.45 -1.45 1.45; Al -1.45 -1.45 -1.45; Al 1.45 -1.45 -1.45; Al -1.45 1.45 -1.45; Al 1.45 -1.45 1.45; Al -1.45 1.45 1.45; Al 1.45 1.45 1.45; Al 1.45 1.45 -1.45; Ir 0.00 -3.01 0.00; Ir -3.01 0.00 0.00; Ir 0.00 0.00 -3.01; Ir 0.00 0.00 3.01; Ir 3.01 0.00 0.00; Ir 0.00 3.01 0.00"}}, "on the Al site": {"solution energy, eV": {"against pure Al": {"r²SCAN": 0.68, "PBEsol": 1.32, "RPBE": 0.92, "optB86b-vdW": 1.13}}, "agreement": "r²SCAN, PBEsol, RPBE and optB86b-vdW put it from 0.68 to 1.32 eV, a spread of 94% of r²SCAN's value.", "in r²SCAN": {"guest's nearest atoms' distances, Å": {"Ir": [2.63, 2.63, 2.63, 2.63, 2.63, 2.63, 2.63, 2.63], "Al": [2.97, 2.97, 2.97, 2.97, 2.97, 2.97]}, "guest's Bader charge, e": 0.96, "guest's Bader volume, Å³": 9.1, "guest's moment, μB": 3.84, "relaxation volume, Å³": 1.3, "those distances in the perfect crystal, Å": {"Ir": [2.59, 2.59, 2.59, 2.59, 2.59, 2.59, 2.59, 2.59], "Al": [2.99, 2.99, 2.99, 2.99, 2.99, 2.99]}, "guest's distance from the site, Å": 0.0, "largest move of a host atom, Å": 0.04, "strain energy of the fixed cell, eV": 0.0, "atoms around the guest (x y z from it, Å)": "Ir 1.52 1.52 -1.52; Ir 1.52 1.52 1.52; Ir -1.52 1.52 1.52; Ir -1.52 1.52 -1.52; Ir 1.52 -1.52 1.52; Ir -1.52 -1.52 -1.52; Ir -1.52 -1.52 1.52; Ir 1.52 -1.52 -1.52; Al 0.00 0.00 2.97; Al 0.00 0.00 -2.97; Al 2.97 0.00 0.00; Al 0.00 2.97 0.00; Al -2.97 0.00 0.00; Al 0.00 -2.97 0.00"}}}, "notes_on_the_results": {"doubts": ["In r²SCAN this ideal crystal would gain by forming vacancies at any chemical potentials, so a real one probably differs from it, and nothing is given for an equilibrium.", "In r²SCAN the guest and a vacancy on the Ir sites still repel by 0.30 eV when 5.19 Å apart. If that comes from the cell's size, that site's solution, binding and activation energies are off by up to as much."]}, "run_times": ["r²SCAN relaxation of the perfect supercell, in our DFT code (108 atoms): 48 s on 16 vCPUs (AMD EPYC).", "r²SCAN single points at the full cutoff, on the fine mesh with a search for lower electronic states, and on the coarse mesh, in our DFT code, 3 runs (108 atoms): 36 to 41 s each on one H100.", "single points in PBEsol, RPBE, optB86b-vdW, in our DFT code, 3 runs (108 atoms): 11 to 26 s each on one H100.", "relaxations of a reference crystal or molecule in each functional, in our DFT code, 8 runs (1 to 2 atoms): 6 to 145 s each on 8 vCPUs (AMD EPYC, Intel Xeon).", "a search for single sites' forms with the learned potential PET-OMat-S 1.0, which only proposes structures, 2 runs (108 atoms): 49 to 51 s each on 4 vCPUs (AMD EPYC).", "r²SCAN relaxations of one site, in our DFT code, 2 runs (108 atoms): 70 to 273 s each on 8 vCPUs (AMD EPYC, Intel Xeon)."]}